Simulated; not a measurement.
{"formula": "Sr2RhP", "space_group": "R3m", "property": "orbital make-up of the electronic states", "method": {"name": "r²SCAN+rVV10, with Löwdin's projections of the states", "program": "our DFT code", "known_error": "In our tests on 61 crystals, our DFT code and VASP agreed within 0.05 eV on a centre and 1 point on a share nine times in ten, but another choice of orbitals often changes a share by 10 to 60% of itself, and typically moves a centre by 0.1 eV, or by 0.3 for an early metal's d and 0.7 for a metal's p."}, "notes": ["Our DFT code projects the states on free atoms' orbitals, made orthogonal by Löwdin's method, and our own script averages over energy, so counts and shares are approximate.", "A shell's centre is the mean energy of the middle 80% of its filled states, over all its element's atoms, and its marks are the means around their 10% and 90% points. Its count includes its share of the bonds, so a formally empty shell has one too.", "Energies are from the Fermi level, and states are counted down to −12 eV, or −17 for P 3p. A shell may have gaps between its marks, so its centre is a mean and needn't be a level. Weight in a distant band can pull a mark far out, and the centre too.", "Densities of states are of both spins, and are converged to about 5%, except beside narrow peaks and in dips. Those at the Fermi level are averaged over about 0.1 eV, so beside a steep edge they take in its tail.", "The rest of the states lies in shells that aren't named, such as most elements' outer s, or in no orbital, as between the atoms. Most metals' empty p shells aren't projected on, so their neighbours' counts and shares take in part of that weight.", "The empty d shell of Sr is projected on for the shares, and not for the counts.", "The d shell of Sr is wide enough to take in part of the neighbours' states, so its weight at the Fermi level can be too high."], "structure": {"cell": {"a": 4.15, "c": 24.259}, "sites": [["Sr", "3a", 0, 0, 0], ["Sr", "3a", 0, 0, 0.1658], ["Rh", "3a", 0, 0, 0.4161], ["P", "3a", 0, 0, 0.7498]], "relaxed_in": "r²SCAN+rVV10", "starting_structure": "a calculated one from the Alexandria database"}, "values": {"filled_shells": {"Rh 4d": {"electrons_per_atom": 8.7, "centre_eV": -2.37, "lower_mark_eV": -4.4, "upper_mark_eV": -0.7}, "P 3p": {"electrons_per_atom": 4.2, "centre_eV": -3.43, "lower_mark_eV": -4.9, "upper_mark_eV": -0.4}}, "states_at_the_fermi_level_per_eV_per_atom": 0.78, "mean_states_per_eV_per_atom_in_ranges_from_the_fermi_level": {"−1.5 to 0 eV": 0.74, "−0.3 to 0 eV": 0.82, "0 to 0.3 eV": 0.67, "0 to 1.5 eV": 0.62}, "shares_at_the_fermi_level_percent": {"Sr 4d": 32, "Rh 4d": 30, "P 3p": 22, "the rest": 17}, "states_at_the_fermi_level_per_eV_per_atom_of_its_element": {"Sr 4d": 0.49, "Rh 4d": 0.94, "P 3p": 0.69}}, "ground_state": {"method": "r²SCAN+rVV10", "program": "our DFT code", "energy_above_hull_meV_per_atom": 72, "magnetic_order": "none"}, "notes_on_the_results": {"notes": ["Within 1.5 eV of the Fermi level the density of states, per eV and atom and averaged over about 0.1 eV, is highest (1.21) at −0.90 eV. It stays above half of that from −1.08 to −0.68 eV. Within 1.5 eV of the Fermi level it is lowest (0.34) at −1.25 eV."]}, "run_times": {"this_property": ["Our DFT code, r²SCAN+rVV10 single point with density of states, 2 runs (4 atoms, 10×10×10 k-mesh, 19×19×19 k-mesh for the density of states): 23 to 28 s each on 16 vCPUs (AMD EPYC).", "Of these, the runs added for the analysis of the shells (methods run: r²SCAN+rVV10) used 7.5 vCPU-minutes.", "Of these, the runs added for the analysis of the Fermi level (methods run: r²SCAN+rVV10) used 6.1 vCPU-minutes.", "A calculation may also rest on runs that weren't added for it."]}}